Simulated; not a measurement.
{"series": "The inversion domain boundary of the type IDB* on (1 0 -1 0) in wurtzite BeO, by normal strain", "what_changes": "the normal strain", "about": "These values are gathered from the members' own records, and the series may have further members that aren't given here. A pair of members is compared in the methods that have both. The methods disagree on it if two put it in opposite orders, each by more than any stated margin, and it's otherwise too close to tell if one is within that margin. Signs are counted likewise. A percentage is null where the mean size is within the margin. Agreement between methods doesn't show that they're right.", "quantities": [{"quantity": "the fault's energy, in mJ/m²", "methods_and_checks": [{"for": ["−3% of normal strain", "+3% of normal strain"], "about": "r²SCAN relaxed a member in the DFT code, with plane waves and PAW, and any other functional is a single point on that structure, scaled to its own volume but for HSE06 and TASK. The strain lies along the normal, with the plane's lattice held, and the crystal free to shear. Every functional's energy is at r²SCAN's constant normal stress, and counts the work done against that, which is most of the strain's effect, so their agreement on it says little. Boundaries of this sort haven't been checked against measurements. The effect of strain or of carriers hasn't been checked against measurements."}, {"for": ["none"], "about": "r²SCAN relaxed a member in the DFT code, with plane waves and PAW, and any other functional is a single point on that structure, scaled to its own volume but for HSE06 and TASK. Boundaries of this sort haven't been checked against measurements."}], "members": [{"member": "−3% of normal strain", "r2SCAN": 242.0, "HSE06": 223.0, "PBEsol": 252.0, "LDA": 281.0}, {"member": "none", "r2SCAN": 215.0, "HSE06": 196.0, "PBEsol": 223.0, "LDA": 250.0}, {"member": "+3% of normal strain", "r2SCAN": 182.0, "HSE06": 163.0, "PBEsol": 187.0, "LDA": 214.0}], "agreement": {"margin": 2.0, "all methods": {"on_each_member's_sign": {"agree": 3, "disagree": 0}, "on_each_pair's_order": {"agree": 3, "disagree": 0}}, "HSE06 against r2SCAN": {"on_each_member's_sign": {"agree": 3, "disagree": 0}, "on_each_pair's_order": {"agree": 3, "disagree": 0}, "mean_difference": -19.0, "mean_absolute_difference_as_percent_of_the_mean_size": 8.9, "mean_absolute_difference_in_changes_between_members_as_percent_of_their_mean_size": 0.0}, "PBEsol against r2SCAN": {"on_each_member's_sign": {"agree": 3, "disagree": 0}, "on_each_pair's_order": {"agree": 3, "disagree": 0}, "mean_difference": 7.67, "mean_absolute_difference_as_percent_of_the_mean_size": 3.6, "mean_absolute_difference_in_changes_between_members_as_percent_of_their_mean_size": 8.3}, "LDA against r2SCAN": {"on_each_member's_sign": {"agree": 3, "disagree": 0}, "on_each_pair's_order": {"agree": 3, "disagree": 0}, "mean_difference": 35.3, "mean_absolute_difference_as_percent_of_the_mean_size": 16.6, "mean_absolute_difference_in_changes_between_members_as_percent_of_their_mean_size": 11.7}}}, {"quantity": "the narrowing of the gap in the repeated cell, in eV", "methods_and_checks": [{"for": ["−3% of normal strain", "+3% of normal strain"], "about": "Repeating the fault confines an edge that it doesn't bind, which lessens a narrowing or makes it negative. A lone fault has no such part. r²SCAN relaxed a member in the DFT code, with plane waves and PAW, and any other functional is a single point on that structure, scaled to its own volume but for HSE06 and TASK. Against 12 measured falls of an exciton's energy at stacking faults, HSE06's narrowing had a median error of 23% (0.03 eV). It was within 15% for six of seven faults in 4H-SiC and 78% too large for the (4,1) fault, and 31 to 52% too small in GaN, ZnO and GaAs. Other boundaries' levels weren't checked. Cells half as long again moved five narrowings by 0.02 eV (14%) on average, and more than doubled 3C-SiC's, which is polar. The effect of strain or of carriers hasn't been checked against measurements."}, {"for": ["none"], "about": "Repeating the fault confines an edge that it doesn't bind, which lessens a narrowing or makes it negative. A lone fault has no such part. r²SCAN relaxed a member in the DFT code, with plane waves and PAW, and any other functional is a single point on that structure, scaled to its own volume but for HSE06 and TASK. Against 12 measured falls of an exciton's energy at stacking faults, HSE06's narrowing had a median error of 23% (0.03 eV). It was within 15% for six of seven faults in 4H-SiC and 78% too large for the (4,1) fault, and 31 to 52% too small in GaN, ZnO and GaAs. Other boundaries' levels weren't checked. Cells half as long again moved five narrowings by 0.02 eV (14%) on average, and more than doubled 3C-SiC's, which is polar."}], "members": [{"member": "−3% of normal strain", "HSE06": -0.001, "r2SCAN": 0.001, "TASK": -0.009}, {"member": "none", "HSE06": 0.052, "r2SCAN": 0.058, "TASK": 0.047}, {"member": "+3% of normal strain", "HSE06": 0.036, "r2SCAN": 0.041, "TASK": 0.031}], "agreement": {"margin": 0.01, "all methods": {"on_each_member's_sign": {"agree": 2, "disagree": 0, "too_close_to_tell": 1}, "on_each_pair's_order": {"agree": 3, "disagree": 0}}, "r2SCAN against HSE06": {"on_each_member's_sign": {"agree": 2, "disagree": 0, "too_close_to_tell": 1}, "on_each_pair's_order": {"agree": 3, "disagree": 0}, "mean_difference": 0.00433, "mean_absolute_difference_as_percent_of_the_mean_size": 14.6, "mean_absolute_difference_in_changes_between_members_as_percent_of_their_mean_size": 7.5}, "TASK against HSE06": {"on_each_member's_sign": {"agree": 2, "disagree": 0, "too_close_to_tell": 1}, "on_each_pair's_order": {"agree": 3, "disagree": 0}, "mean_difference": -0.006, "mean_absolute_difference_as_percent_of_the_mean_size": 20.2, "mean_absolute_difference_in_changes_between_members_as_percent_of_their_mean_size": 5.7}}}]}